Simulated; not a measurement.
{"title": "On HfF₄(100), one Hf atom takes 1 Me₂amd in exchange for the surface's halide", "sort": "ligand exchange", "process": "A model of a step in thermal atomic layer etching. Materials and reagents are varied systematically, so this pair needn't be a known or workable etch.", "surface": "HfF₄(100). The reacting atom is one of the top Hf atoms, chosen for its low coordination. It starts with 6 F as neighbours, of which 1 F is terminal.", "notation": "Each energy is that of its equation's right side less the left, so it's negative where energy is released. What isn't in square brackets is a gas. Me₂amd is N,N'-dimethylacetamidinate.", "series": [{"series": "On fluorides and fluorinated surfaces, a metal atom takes 1 Me₂amd in exchange for the surface's halide", "what_changes": "the surface", "here": "HfF₄(100)"}, {"series": "On surfaces of HfF₄, a metal atom takes 1 Me₂amd in exchange for the surface's halide", "what_changes": "the face or the site", "here": "HfF₄(100)"}, {"series": "On HfF₄(100), one Hf atom takes 1 of an anionic ligand in exchange for the surface's halide", "what_changes": "the ligand", "here": "Me₂amd"}, {"series": "On HfF₄(100), one Hf atom takes one Me₂amd after another", "what_changes": "their number", "here": 1}], "method": {"slab": "The slab was cut from the crystal, at r²SCAN+rVV10's lattice, as a stoichiometric and nonpolar one whose ending the learned potential PET-MAD chose. Both its sides were relaxed in r²SCAN+rVV10 before its lowest atoms were held. For this record DFT relaxed all but the 54 held atoms of the slab's 160 (Hf₃₂F₁₂₈), in a periodic cell of 12.51 by 12.51 Å at 104° (1.52 nm²) that is 32.5 Å high.", "dft": "Plane-wave PAW DFT in our DFT code, with a cutoff of 570 eV (around which the plane waves fade out), the Γ point alone, Gaussian smearing of 0.02 eV and a dipole correction. Each gas is one molecule in a box, at the same cutoff. Structures were converged on r²SCAN+rVV10's own forces, to 0.03 eV/Å unless a doubt says otherwise, by our optimiser, in which a learned potential only chooses the next point. Each energy is then a single point with a search for lower electronic states, magnetic ones included. The values in HSE06-D3(BJ), rev-vdW-DF2, RPBE and ωB97M-V are such single points on r²SCAN+rVV10's structures, and not those methods' own minima or saddles. RPBE has no dispersion term, so can put a state that dispersion binds, as it does a large adsorbed molecule, far too high.", "search": "Each changed surface was searched with the potential PET-MAD-S 1.6, learned from r²SCAN without spin, with D3(BJ) added, in 144 to 480 relaxations from random starts, short hot dynamics, ligands placed anew and hops of anions. Only forms in which every ligand is whole and bonded to the reacting atom, and no other metal atom has moved by over 1.6 Å, were counted. Those counts include a deeper search, from new starts and with more moves of anions, for the surface without its Hf atom and 4 F. The vacancy was also searched without the limit on moves, which gained 0.1 eV at most. Molecules' shapes and spins were searched with the learned potential OrbMol-v2. DFT relaxed the lowest one or few of each, and its own lowest is given. A lower form may exist.", "crystal": "The bulk crystal is HfF₄ in the space group C2/c, relaxed in r²SCAN+rVV10, with a 3×3×4 mesh of k-points."}, "known_errors": ["This sort missed our check against the temperatures at which chlorosilanes and TiCl₄ begin to etch fluoride powders, which tests only an order. Over 17 cases, the energy of an atom's whole removal from one flat face in r²SCAN+rVV10 put 28 of 38 like pairs (74%) in the measured order, where the mark was 75% and chance gives 50%. Those cases rest on seven slabs, and no other ligand or sort of surface was tested.", "A search with twice the effort and another seed led DFT to a form of one of the changed surfaces over 0.1 eV lower in 11 of 46 repeated cases (by up to 1.33 eV). Those repeats were made without any deeper search. On halides, slabs with 1.5 to 2.1 times the atoms changed 12 cases' energies by 0.076 eV on average (2.1% of their mean size), and by at most 0.22. VASP, on the same structures and where it found the same total moments, changed 26 cases' energies by 0.035 eV on average (1.3% of their mean size), and by at most 0.18. A finer k-mesh changed 24 cases' energies by 0.007 eV on average (0.2% of their mean size), and by at most 0.08.", "With two or more ligands on the atom, one search alone can miss a far lower form. ", "Molecules and crystals passed our check of the changes between like cases, against measured or tabulated enthalpies, which include the vibrations that these energies lack. r²SCAN+rVV10's mean errors, with their shares of the enthalpies' mean size, were 0.17 eV (5%) for 19 sublimations of halides, 0.10 eV (9%) for 13 gaseous dimers and adducts, 0.31 eV (33%) for 9 gas reactions that each exchange two to four F for Cl (half of it from InF₃ alone) and 0.33 eV (35%) for 4 reactions that form gaseous acetylacetonates. In the first two groups its values mostly lie above the enthalpies. On r²SCAN+rVV10's structures the four shares were 4, 8, 50 and 52% in HSE06-D3(BJ); 11, 10, 39 and 46% in rev-vdW-DF2; 43, 42, 41 and 53% in RPBE; 4, 5, 35 and 24% in ωB97M-V.", "Energies are electronic ones, extrapolated to no smearing, with no zero-point, thermal or entropy terms and no spin–orbit coupling. They hold for this slab and coverage, and the slab's size wasn't varied for this case.", "These are differences between minima. No barrier was calculated, nor any decomposition of the ligands, and each gas is the one written molecule, though some would condense or form larger ones."], "values": [{"quantity": "energy to take up the last ligand from its acid", "definition": "[the starting surface] + H(Me₂amd) → [the surface with 1 Me₂amd on its Hf atom and 1 F fewer] + HF", "eV": {"r²SCAN+rVV10": -0.48, "HSE06-D3(BJ)": -0.52, "rev-vdW-DF2": -0.31, "RPBE": 0.61, "ωB97M-V": -0.57}, "agreement": "The 4 methods with dispersion agree on the sign, and span 0.26 eV, or 54% of r²SCAN+rVV10's value. RPBE, without dispersion, has the opposite sign to r²SCAN+rVV10."}, {"quantity": "energy for the atom to leave with its ligands", "definition": "[the surface with 1 Me₂amd on its Hf atom and 1 F fewer] → [the surface without its Hf atom and 4 F] + HfF₃(Me₂amd)", "eV": {"r²SCAN+rVV10": 4.33, "HSE06-D3(BJ)": 3.88, "rev-vdW-DF2": 3.24, "RPBE": 0.65, "ωB97M-V": 4.4}, "agreement": "The 4 methods with dispersion agree on the sign, and span 1.16 eV, or 27% of r²SCAN+rVV10's value. RPBE, without dispersion, has the same sign as r²SCAN+rVV10."}, {"quantity": "energy for the atom to leave as its plain halide", "definition": "[the starting surface] → [the surface without its Hf atom and 4 F] + HfF₄", "eV": {"r²SCAN+rVV10": 3.65, "HSE06-D3(BJ)": 3.23, "rev-vdW-DF2": 2.69, "RPBE": 0.81, "ωB97M-V": 3.69}, "agreement": "The 4 methods with dispersion agree on the sign, and span 1.00 eV, or 27% of r²SCAN+rVV10's value. RPBE, without dispersion, has the same sign as r²SCAN+rVV10."}, {"quantity": "energy of the whole removal from this site", "definition": "[the starting surface] + H(Me₂amd) → [the surface without its Hf atom and 4 F] + HfF₃(Me₂amd) + HF", "eV": {"r²SCAN+rVV10": 3.84, "HSE06-D3(BJ)": 3.36, "rev-vdW-DF2": 2.93, "RPBE": 1.26, "ωB97M-V": 3.83}, "agreement": "The 4 methods with dispersion agree on the sign, and span 0.91 eV, or 24% of r²SCAN+rVV10's value. RPBE, without dispersion, has the same sign as r²SCAN+rVV10."}, {"quantity": "energy of the whole removal from the bulk crystal", "definition": "[one Hf atom's share of the bulk crystal] + H(Me₂amd) → HfF₃(Me₂amd) + HF", "eV": {"r²SCAN+rVV10": 2.92, "HSE06-D3(BJ)": 2.52, "rev-vdW-DF2": 2.22, "RPBE": 0.94, "ωB97M-V": 2.92}, "agreement": "The 4 methods with dispersion agree on the sign, and span 0.70 eV, or 24% of r²SCAN+rVV10's value. RPBE, without dispersion, has the same sign as r²SCAN+rVV10."}], "states": {"about": "All of these are r²SCAN+rVV10's, unless a key names another method. An atom's number is its place in the cell, and a bonded neighbour is any atom within about 1.3 times the sum of the covalent radii. A slab's gap and edges are those of the whole thin slab at its k-points, surface states and underside included, so they aren't the material's own. Where a molecule has no bound empty level, its LUMO is a state of its box. The dipole is the whole cell's, and is positive where its positive end is on top. Numbers differ from state to state. Positions are those of the reacting atom, its ligands and their bonded neighbours, or of the atoms around a vacancy, with the vacuum along +z.", "each": [{"state": "the starting surface", "formula": "Hf₃₂F₁₂₈", "bonded_neighbours_Å": {"Hf30": "F148 1.87, F128 2.01, F134 2.02, F117 2.02, F139 2.04, F109 2.11"}, "bonds_that_tie_it_to_the_surface_Å": {"Hf30": [2.01, 2.02, 2.02, 2.04, 2.11]}, "bader_charges_e": {"Hf30": 2.91}, "gap_eV": {"r²SCAN+rVV10": 6.05, "HSE06-D3(BJ)": 7.61}, "band_edges_from_the_vacuum_eV": {"r²SCAN+rVV10": {"highest_filled": -10.83, "lowest_empty": -4.78}, "HSE06-D3(BJ)": {"highest_filled": -11.99, "lowest_empty": -4.38}}, "dipole_e_Å": 0.0, "positions_Å": "Hf30 4.20 6.51 17.83; F109 5.38 6.00 16.17; F117 4.10 4.52 18.15; F128 5.95 7.34 18.35; F134 3.69 8.34 17.14; F139 2.76 6.08 16.46; F148 3.32 6.80 19.46"}, {"state": "the surface with 1 Me₂amd on its Hf atom and 1 F fewer", "formula": "Hf₃₂C₄H₉N₂F₁₂₇", "other_starts_relaxed_by_dft_lie_higher_by_eV": [0.01, 0.15], "bonded_neighbours_Å": {"Hf30": "F147 2.06, F117 2.06, F128 2.08, F138 2.12, F109 2.12, N164 2.14, N160 2.14, C162 2.58"}, "bonds_that_tie_it_to_the_surface_Å": {"Hf30": [2.06, 2.06, 2.08, 2.12, 2.12]}, "ligands'_bonds_to_metal_atoms_Å": ["Me₂amd: N160–Hf30 2.14, C162–Hf30 2.58, N164–Hf30 2.14"], "rise_from_its_starting_place_Å": 0.1, "bader_charges_e": {"Hf30": 2.83, "N160": -1.34, "N164": -1.35, "sum over the ligands": -0.43}, "gap_eV": {"r²SCAN+rVV10": 2.55, "HSE06-D3(BJ)": 3.58}, "band_edges_from_the_vacuum_eV": {"r²SCAN+rVV10": {"highest_filled": -6.11, "lowest_empty": -3.56}, "HSE06-D3(BJ)": {"highest_filled": -6.71, "lowest_empty": -3.13}}, "dipole_e_Å": 1.02, "positions_Å": "Hf30 4.21 6.50 17.94; F109 5.39 5.97 16.25; F117 4.08 4.44 18.05; F128 5.93 7.64 18.15; F138 2.75 6.05 16.46; F147 3.62 8.33 17.22; N160 4.63 6.42 20.03; C161 5.74 6.62 20.95; C162 3.36 6.59 20.37; C163 2.85 6.83 21.75; N164 2.56 6.53 19.30; C165 1.13 6.56 19.43; H166 5.69 5.91 21.79; H167 6.67 6.45 20.43; H168 5.76 7.64 21.35; H169 2.31 5.94 22.09; H170 2.14 7.66 21.74; H171 3.66 7.04 22.44; H172 0.77 7.55 19.71; H173 0.69 6.27 18.48; H174 0.77 5.82 20.16"}, {"state": "H(Me₂amd)", "formula": "C₄H₁₀N₂", "other_starts_relaxed_by_dft_lie_higher_by_eV": [0.05], "bonded_neighbours_Å": {"H1": "N2 1.00"}, "bader_charges_e": {"H1": 0.39, "N6": -1.24}}, {"state": "HF", "formula": "HF", "bonded_neighbours_Å": {"H1": "F2 0.92"}, "bader_charges_e": {"H1": 0.72, "F2": -0.72}}, {"state": "the surface without its Hf atom and 4 F", "formula": "Hf₃₁F₁₂₄", "other_starts_relaxed_by_dft_lie_higher_by_eV": [0.05, 0.13, 0.31], "bonded_neighbours_Å": {"F136": "Hf30 1.91", "F115": "Hf24 1.88", "Hf21": "F126 1.88, F138 1.89, F108 2.01, F109 2.11, F125 2.13, F112 2.14", "Hf24": "F115 1.88, F140 1.89, F141 2.03, F116 2.07, F121 2.11, F130 2.13", "Hf29": "F143 1.86, F129 2.03, F123 2.05, F128 2.06, F127 2.06, F137 2.08", "Hf22": "F52 2.02, F50 2.03, F112 2.04, F53 2.04, F45 2.08, F118 2.08, F111 2.09", "F126": "Hf21 1.88", "Hf25": "F139 1.88, F131 1.91, F122 2.13, F141 2.14, F117 2.15, F114 2.16, F108 2.20"}, "gap_eV": {"r²SCAN+rVV10": 5.8, "HSE06-D3(BJ)": 7.39}, "dipole_e_Å": -0.1, "positions_Å": "Hf21 -1.84 -3.47 17.81; Hf22 -2.16 -6.42 15.01; Hf24 2.93 2.53 17.92; Hf25 -0.41 0.39 17.89; Hf29 2.57 10.26 16.90; F115 2.97 4.06 19.01; F126 -1.27 -4.56 19.22; F136 2.88 6.15 16.21"}, {"state": "HfF₃(Me₂amd)", "formula": "HfC₄H₉N₂F₃", "bonded_neighbours_Å": {"Hf1": "F3 1.90, F2 1.90, F4 1.92, N5 2.16, N9 2.23, C7 2.65"}, "bader_charges_e": {"Hf1": 2.73, "F2": -0.71, "F3": -0.71, "F4": -0.72, "N5": -1.36, "N9": -1.36}, "homo_lumo_gap_eV": {"r²SCAN+rVV10": 4.19, "HSE06-D3(BJ)": 5.16}, "positions_Å": "Hf1 10.73 8.81 8.84; F2 11.01 8.86 10.72; F3 11.46 7.26 8.01; F4 11.91 10.19 8.23; N5 9.14 9.92 7.88; C6 8.92 11.10 7.09; C7 8.17 9.07 8.23; C8 6.75 9.27 7.82; N9 8.63 8.06 8.95; C10 7.80 7.00 9.46; H11 8.49 10.87 6.11; H12 8.24 11.81 7.59; H13 9.87 11.60 6.94; H14 6.10 8.49 8.20; H15 6.39 10.24 8.18; H16 6.67 9.30 6.73; H17 7.37 6.39 8.65; H18 6.98 7.37 10.08; H19 8.40 6.34 10.07"}, {"state": "HfF₄", "formula": "HfF₄", "bonded_neighbours_Å": {"Hf1": "F5 1.89, F2 1.89, F4 1.89, F3 1.89"}, "bader_charges_e": {"Hf1": 2.78, "F5": -0.69}}]}, "run_times": ["r²SCAN+rVV10 relaxation in our DFT code, with the learned potential PET-MAD choosing the steps, 12 runs (155 to 174 atoms): 59 to 335 s each on 16 vCPUs (AMD EPYC, Intel Xeon).", "r²SCAN+rVV10 single point in our DFT code, with a search for lower electronic states, 12 runs (155 to 174 atoms): 144 to 913 s each on 16 vCPUs (AMD EPYC, Intel Xeon).", "search for low forms with the learned potential PET-MAD and D3(BJ), 3 runs (155 to 174 atoms): 1,863 to 5,680 s each on 16 vCPUs (AMD EPYC, Intel Xeon).", "search for low forms with the learned potential PET-MAD and D3(BJ), 3 runs (155 to 160 atoms): 2,916 to 3,122 s each on 32 vCPUs (AMD EPYC).", "rev-vdW-DF2 single point in our DFT code, with a search for lower electronic states, 4 runs (155 to 174 atoms): 68 to 141 s each on 16 vCPUs (AMD EPYC, Intel Xeon).", "RPBE single point in our DFT code, with a search for lower electronic states, 4 runs (155 to 174 atoms): 55 to 297 s each on 16 vCPUs (AMD EPYC, Intel Xeon).", "HSE06-D3(BJ) single point in our DFT code, with a search for lower electronic states, 2 runs (155 to 160 atoms): 26 to 29 s each on one H200.", "ωB97M-V single point in our DFT code, with a search for lower electronic states, 2 runs (155 to 160 atoms): 72 to 75 s each on one H200.", "HSE06-D3(BJ) single point in our DFT code, with a search for lower electronic states (174 atoms): 965 s on 16 vCPUs (AMD EPYC).", "a run of our DFT code that needed more memory (174 atoms): 2,002 s on 16 vCPUs (AMD EPYC).", "ωB97M-V single point in our DFT code, with a search for lower electronic states (174 atoms): 4,420 s on 32 vCPUs (AMD EPYC 9755).", "search for a molecule's low forms with the learned potential OrbMol-v2, 4 runs (2 to 19 atoms): 16 to 80 s each on 8 vCPUs (AMD EPYC, Intel Xeon).", "r²SCAN+rVV10 relaxation of a molecule in our DFT code, with the learned potential OrbMol-v2 choosing the steps, 5 runs (2 to 19 atoms): 12 to 78 s each on 16 vCPUs (AMD EPYC).", "r²SCAN+rVV10 single point of a molecule in our DFT code, with a search for lower electronic states, 4 runs (2 to 16 atoms): 32 to 57 s each on 8 vCPUs (AMD EPYC).", "rev-vdW-DF2 single point of a molecule in our DFT code, with a search for lower electronic states, 3 runs (2 to 16 atoms): 18 to 47 s each on 8 vCPUs (AMD EPYC).", "RPBE single point of a molecule in our DFT code, with a search for lower electronic states, 3 runs (2 to 16 atoms): 9 to 29 s each on 8 vCPUs (AMD EPYC).", "HSE06-D3(BJ) single point of a molecule in our DFT code, with a search for lower electronic states (16 atoms): 27 s on 16 vCPUs (AMD EPYC).", "ωB97M-V single point of a molecule in our DFT code, with a search for lower electronic states (16 atoms): 129 s on 16 vCPUs (AMD EPYC).", "HSE06-D3(BJ) single point of a molecule in our DFT code, with a search for lower electronic states (2 atoms): 19 s on 8 vCPUs (AMD EPYC).", "ωB97M-V single point of a molecule in our DFT code, with a search for lower electronic states (2 atoms): 66 s on 8 vCPUs (AMD EPYC).", "HSE06-D3(BJ) single point in our DFT code, with a search for lower electronic states (155 atoms): 26 s on one H100.", "ωB97M-V single point in our DFT code, with a search for lower electronic states (155 atoms): 77 s on one H100.", "r²SCAN+rVV10 single point of a molecule in our DFT code, with a search for lower electronic states (19 atoms): 91 s on 16 vCPUs (AMD EPYC).", "rev-vdW-DF2 single point of a molecule in our DFT code, with a search for lower electronic states (19 atoms): 46 s on 16 vCPUs (AMD EPYC).", "RPBE single point of a molecule in our DFT code, with a search for lower electronic states (19 atoms): 51 s on 16 vCPUs (AMD EPYC).", "HSE06-D3(BJ) single point of a molecule in our DFT code, with a search for lower electronic states, 2 runs (5 to 19 atoms): 11 to 15 s each on one H200.", "ωB97M-V single point of a molecule in our DFT code, with a search for lower electronic states (19 atoms): 29 s on one H200.", "ωB97M-V single point of a molecule in our DFT code, with a search for lower electronic states (5 atoms): 17 s on one H100.", "r²SCAN+rVV10 single point of the bulk crystal in our DFT code, with a search for lower electronic states (30 atoms): 32 s on 16 vCPUs (AMD EPYC).", "rev-vdW-DF2 single point of the bulk crystal in our DFT code, with a search for lower electronic states (30 atoms): 13 s on 16 vCPUs (AMD EPYC).", "RPBE single point of the bulk crystal in our DFT code, with a search for lower electronic states (30 atoms): 12 s on 16 vCPUs (AMD EPYC).", "HSE06-D3(BJ) single point of the bulk crystal in our DFT code, with a search for lower electronic states (30 atoms): 26 s on one H200.", "ωB97M-V single point of the bulk crystal in our DFT code, with a search for lower electronic states (30 atoms): 43 s on one H200."]}